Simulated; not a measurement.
{"property": "hyperfine couplings of a paramagnetic defect, as ESR and ENDOR would see them", "host": "wurtzite AlN", "formula": "AlN", "defect": "Hf on a site of Al next to Si on a site of Al", "symbol": "Hf_Al–Si_Al", "charge": 1, "spin_S": "1/2", "method": "Every coupling is calculated by DFT, and not measured, in the plane-wave PAW program VASP 6.6.1 (a patched build), with the tensors as in Szász, Hornos, Marsman and Gali (Phys. Rev. B 88, 075202). Each is under its method's name: the screened hybrid HSE06; DD-PBE0, an unscreened hybrid with a share of 1/ε∞ = 0.236 of exact exchange (with ε∞ from r²SCAN in our DFT code); the meta-GGA r²SCAN; or the GGA PBEsol. With less exact exchange a trapped carrier tends to spread further. The cell has 160 sites, on r²SCAN's lattice from our DFT code, with the Γ point alone, a cutoff of 400 eV and the PAW files Al_GW, Hf_sv, N and Si_GW. The starting structure and the spin came from an earlier search over sites, shapes and spins, in r²SCAN and HSE06 in our DFT code. HSE06 relaxed it at that spin, aiming at forces under 0.05 eV/Å. Each method was then made self-consistent at that one structure and spin, from HSE06's orbitals. To show the one k-point's error, which is probably smaller in the hybrids, PBEsol was also run on a 2×2×2 Monkhorst–Pack mesh. The contact term includes VASP's perturbative term for the core's polarisation at N, which VASP finds with a GGA's potential in every method. It leaves out the frozen core's polarisation at Al, Hf and Si. No quadrupole coupling is given for Hf, as the field gradient there depends too much on the PAW file or on spin–orbit coupling. The calculation is scalar-relativistic, with no spin–orbit coupling, and so has no g shift and no orbital term. It has no vibrations either. Nuclear spins, moments and abundances are from EasySpin's table, after Stone (IAEA INDC(NDS)-0658 and 0650).", "lab_check": "Couplings of a host's own d metal, or of a guest like it, with spin in its d shell are hardly checked, and may be as poor as those of other transition metals. For transition-metal guests' own nuclei, the method missed its check against 28 measured couplings: HSE06's median error in a coupling's size was 39%, with 8 within 30%. DD-PBE0's was 39%, r²SCAN's 51% and PBEsol's 48%. Even the 16 d³ and d⁵ ions of V to Fe, which have little orbital moment, were all too small in size in HSE06, by 30 to 57%. The 5 d⁷ and d⁸ ions of Co, Ni and Cu, whose orbital term is left out, were all too large, by 15 to 216%. For nuclei other than transition-metal guests' own, the method passed its check against 73 measured couplings of 45 centres: HSE06's median error in a coupling's size was 7%, with 65 within 30%. DD-PBE0's was 7%, r²SCAN's 10% and PBEsol's 19%. HSE06's median error in 16 measured quadrupole couplings' sizes was 8%, and 58 of 71 centres had the point group of their source's model. Signs weren't checked, and many of the measured values were read from abstracts or from others' tables. Another 8 measured centres have no finished calculation.", "known_error": "In tests in HSE06 on a few centres, the largest coupling of the atom with the most spin changed by up to 7% in a cell twice as large (5 centres, in SiC, AlN, Si₃N₄ and HfO₂), by up to 3% with a higher cutoff and finer grids (9 centres), and by under 1% when relaxed further (10). In the first two of those tests, weaker couplings changed by up to 11% and 6%. All of those were at the Γ point. For five more centres in smaller cells of InGaZnO₄, In₂O₃ and ZnO, three of them at a mean-value point, the higher cutoff and finer grids changed none by over 4%. In narrower gaps the spin reaches further, and the errors are larger: for Se⁺ in Si, in PBEsol, 512 sites on a mesh changed the nearest Si's coupling by about 20%, and a weaker one by over a factor of two. Each PAW file was tested on a few small radicals or free ions, against all-electron X2C in PySCF in the same functional, with the coupling's operator by our own code. Each isotope below has VASP's error in a for the worst test with s-like spin, and for the worst with pure p or d spin, whose a comes from polarisation alone, where there was such a test. Those errors are percentages of the all-electron HSE06 value, and a positive one lies on the side away from zero. With p or d spin, much of r²SCAN's and PBEsol's difference from HSE06 in a is this error in the core's treatment, so b and the atoms' spins compare the functionals more fairly. The field gradients weren't tested in that way. Quadrupole couplings of B, Zn, Ga, Ge and In may be somewhat off. Searching 61 defects again, with three times the random moves, found a lower state at 7 of their 183 stable charges (4%).", "definitions": "Couplings are for H = S·A·I, with the state's whole spin S, and include the sign of the isotope's magnetic moment. The isotropic part a is the contact term. The axial part b is half of the dipolar principal value of largest size, so an axial tensor has a + 2b along its axis and a − b across it. At g = 2, 28.0 MHz splits a line by 1 mT. Vzz is the electric field gradient's principal value of largest size, and η is |Vxx − Vyy|/|Vzz|. In the methods other than HSE06, b and Vzz are from the principal values whose axes lie nearest to HSE06's. An atom's spin is the net spin, in electrons, of all the space that is nearer to it than to any other atom, so a vacancy's is shared among its neighbours. The parts by angular momentum are those within its PAW sphere, which misses much of a diffuse orbital and can take in some of a neighbour's. Places are in Å from the defect's middle. They and the axes are in the Cartesian frame of the primitive cell below. A small v is a vacancy.", "notes": ["In PBEsol the largest coupling of the atom with the most spin differs between the one k-point and the mesh by 37% of the larger, so the other methods' values may be rough too.", "Spin lies in the d shell of Hf. Except in high-spin d⁵ and octahedral d³, the missing orbital term can change its couplings by up to a factor of three, or even their sign.", "The quadrupole coupling of Al may be somewhat too small, through its PAW file."], "structure_in_HSE06": {"in_words": "One Hf lies on a 4-fold site of Al, with 5 N at 2.02 to 2.76 Å. One Si lies on a 4-fold site of Al, with 4 N at 1.73 to 1.78 Å. Those two atoms are 3.25 Å apart.", "atoms_as_element_x_y_z_spin": ["Hf -0.79 1.42 -0.12 0.49", "Si 0.79 -1.42 0.12 0.02", "N 0.91 0.20 -0.48 0.06", "N 2.23 -2.25 -0.45 0.00", "N 0.75 -1.36 1.90 0.00", "N -0.71 -2.19 -0.46 0.00", "N -0.85 3.40 -0.53 0.03", "N -2.51 0.37 -0.57 0.04", "N -0.79 1.37 2.03 0.04"]}, "spin_on_all_atoms_by_element": {"HSE06": {"Al": 0.22, "Hf": 0.49, "N": 0.27, "Si": 0.02}, "DD-PBE0": {"Al": 0.22, "Hf": 0.48, "N": 0.27, "Si": 0.02}, "r²SCAN": {"Al": 0.22, "Hf": 0.47, "N": 0.29, "Si": 0.02}, "PBEsol": {"Al": 0.27, "Hf": 0.4, "N": 0.31, "Si": 0.02}, "PBEsol on the mesh": {"Al": 0.26, "Hf": 0.43, "N": 0.29, "Si": 0.02}}, "isotopes": {"²⁹Si": {"I": "1/2", "γ/2π_MHz/T": -8.465, "natural_abundance_percent": 4.6832, "tests_on_radicals": {"with s-like spin": {"all_electron_a_in_HSE06_MHz": -416, "VASP's_error_percent": {"HSE06": 1, "r²SCAN": -5, "PBEsol": 2}}, "with pure p spin": {"all_electron_a_in_HSE06_MHz": -145, "VASP's_error_percent": {"HSE06": 3, "r²SCAN": -15, "PBEsol": 8}}, "VASP's_error_in_b_in_HSE06_percent": -1}}, "¹⁷⁷Hf": {"I": "7/2", "γ/2π_MHz/T": 1.728, "Q_barn": 3.37, "natural_abundance_percent": 18.6, "tests_on_radicals": {"with pure d spin": "none", "with s-like spin": {"all_electron_a_in_HSE06_MHz": 511, "VASP's_error_percent": {"HSE06": 10, "r²SCAN": 10, "PBEsol": 12}}, "VASP's_error_in_b_in_HSE06_percent": -7}}, "²⁷Al": {"I": "5/2", "γ/2π_MHz/T": 11.103, "Q_barn": 0.1466, "natural_abundance_percent": 100.0, "tests_on_radicals": {"with s-like spin": {"all_electron_a_in_HSE06_MHz": 640, "VASP's_error_percent": {"HSE06": -1, "r²SCAN": -5, "PBEsol": 0}}, "with pure p spin": {"all_electron_a_in_HSE06_MHz": -118, "VASP's_error_percent": {"HSE06": 4, "r²SCAN": 11, "PBEsol": -4}}, "VASP's_error_in_b_in_HSE06_percent": 0}}, "¹⁴N": {"I": "1", "γ/2π_MHz/T": 3.078, "Q_barn": 0.02044, "natural_abundance_percent": 99.632, "tests_on_radicals": {"with s-like spin": {"all_electron_a_in_HSE06_MHz": 127, "VASP's_error_percent": {"HSE06": 2, "r²SCAN": 13, "PBEsol": 5}}, "with pure p spin": {"all_electron_a_in_HSE06_MHz": 26.2, "VASP's_error_percent": {"HSE06": 6, "r²SCAN": 67, "PBEsol": 22}}, "VASP's_error_in_b_in_HSE06_percent": 3}}}, "about_the_shells": "No symmetry was imposed on the runs. The approximate point group has those of the crystal's operations that keep the nearby atoms within 0.07 Å (0.2 Å in a flexible network, if its bonds match), and the main spins and their couplings within 15%, in HSE06 or on a mesh if one was run. Spins and tensors are averaged over it, since the supercell and its k-point often have less symmetry than the defect. Where they split like nuclei by more than that, the group found is too low. A shell is the nuclei of one element that lie about as far from the defect's middle and whose principal values match within about 5% of the largest, by symmetry or by chance. Its values are their mean, and its place, neighbours and axis are those of one of them. Only the defect's own atoms, those with the most spin and the most strongly coupled are given, and none that lies nearly as close to the defect's image in the next cell. The values are for one frozen structure, whose spin can be gathered on fewer atoms than ESR finds. A real centre that hops or tunnels between like distortions shows their average, and one on another of the host's sites may differ.", "approximate_point_group": "C1", "shells": [{"nucleus": "²⁹Si", "count": 1, "role": "the defect's own", "place_Å": "0.79 -1.42 0.12", "from_the_nearest_atom_with_the_most_spin_Å": 3.25, "neighbours": "4 N at 1.73 to 1.78 Å", "spin_on_each_atom": {"HSE06": 0.018, "DD-PBE0": 0.018, "r²SCAN": 0.02, "PBEsol": 0.02, "PBEsol on the mesh": 0.02}, "spin_in_its_sphere_in_HSE06": {"s": 0.008, "p": 0.008, "d": 0.002}, "isotropic_a_MHz": {"HSE06": -76.1, "DD-PBE0": -76.5, "r²SCAN": -87.1, "PBEsol": -92.3, "PBEsol on the mesh": -76.2}, "axial_b_MHz": {"HSE06": -2.9, "DD-PBE0": -2.92, "r²SCAN": -3.1, "PBEsol": -2.42, "PBEsol on the mesh": -2.83}, "principal_values_in_HSE06_MHz": [-81.9, -73.3, -73.0], "axis_of_b_in_HSE06": "0.30 0.94 -0.15"}, {"nucleus": "¹⁷⁷Hf", "count": 1, "role": "the defect's own and the one with the most spin in HSE06", "caution": "Some of these results are doubtful; see the notes after them.", "place_Å": "-0.79 1.42 -0.12", "neighbours": "5 N at 2.02 to 2.76 Å", "spin_on_each_atom": {"HSE06": 0.489, "DD-PBE0": 0.485, "r²SCAN": 0.466, "PBEsol": 0.402, "PBEsol on the mesh": 0.428}, "spin_in_its_sphere_in_HSE06": {"s": 0.004, "p": 0.003, "d": 0.403}, "isotropic_a_MHz": {"HSE06": 4.81, "DD-PBE0": 6.91, "r²SCAN": 22.4}, "axial_b_MHz": {"HSE06": -7.68, "DD-PBE0": -7.81, "r²SCAN": -5.64, "PBEsol": -7.04, "PBEsol on the mesh": -8.24}, "principal_values_in_HSE06_MHz": [18.9, -10.5, 6.08], "notes_on_the_results": {"caution": ["Between the one k-point and the mesh, PBEsol differs by over a third in this shell's largest hyperfine coupling, so every method is rough there."]}}, {"nucleus": "²⁷Al", "count": 1, "place_Å": "-2.44 0.42 -2.45", "from_the_nearest_atom_with_the_most_spin_Å": 3.03, "neighbours": "4 N at 1.87 to 1.90 Å", "spin_on_each_atom": {"HSE06": 0.015, "DD-PBE0": 0.015, "r²SCAN": 0.015, "PBEsol": 0.017, "PBEsol on the mesh": 0.016}, "spin_in_its_sphere_in_HSE06": {"s": 0.004, "d": 0.005}, "isotropic_a_MHz": {"HSE06": 38.1, "DD-PBE0": 38.5, "r²SCAN": 40.3, "PBEsol": 47.2, "PBEsol on the mesh": 39.9}, "axial_b_MHz": {"HSE06": -0.34, "DD-PBE0": -0.34, "r²SCAN": -0.38, "PBEsol": -0.3, "PBEsol on the mesh": -0.29}, "principal_values_in_HSE06_MHz": [38.7, 38.1, 37.4], "quadrupole_coupling_eQVzz/h_MHz": {"HSE06": -3.71, "DD-PBE0": -3.71, "r²SCAN": -3.58, "PBEsol": -3.7, "PBEsol on the mesh": -3.66}, "η_in_HSE06": 0.81}, {"nucleus": "²⁷Al", "count": 1, "place_Å": "-2.43 4.13 0.12", "from_the_nearest_atom_with_the_most_spin_Å": 3.18, "neighbours": "4 N at 1.86 to 1.89 Å", "spin_on_each_atom": {"HSE06": 0.015, "DD-PBE0": 0.015, "r²SCAN": 0.015, "PBEsol": 0.018, "PBEsol on the mesh": 0.016}, "spin_in_its_sphere_in_HSE06": {"s": 0.004, "p": 0.005, "d": 0.001}, "isotropic_a_MHz": {"HSE06": 32.7, "DD-PBE0": 33.0, "r²SCAN": 38.5, "PBEsol": 38.3, "PBEsol on the mesh": 28.9}, "axial_b_MHz": {"HSE06": 2.21, "DD-PBE0": 2.22, "r²SCAN": 2.25, "PBEsol": 2.05, "PBEsol on the mesh": 2.2}, "principal_values_in_HSE06_MHz": [37.1, 30.7, 30.4], "axis_of_b_in_HSE06": "-0.68 0.71 0.17", "quadrupole_coupling_eQVzz/h_MHz": {"HSE06": -2.03, "DD-PBE0": -2.03, "r²SCAN": -1.97, "PBEsol": -2.14, "PBEsol on the mesh": -2.03}, "η_in_HSE06": 0.89}, {"nucleus": "²⁷Al", "count": 1, "caution": "Some of these results are doubtful; see the notes after them.", "place_Å": "3.84 4.04 0.10", "from_the_nearest_atom_with_the_most_spin_Å": 5.33, "neighbours": "4 N at 1.88 to 1.91 Å", "spin_on_each_atom": {"HSE06": 0.004, "DD-PBE0": 0.004, "r²SCAN": 0.005, "PBEsol": 0.006, "PBEsol on the mesh": 0.004}, "spin_in_its_sphere_in_HSE06": {"s": 0.002, "p": 0.001}, "isotropic_a_MHz": {"HSE06": 15.5, "DD-PBE0": 15.8, "r²SCAN": 19.4, "PBEsol": 24.1, "PBEsol on the mesh": 13.8}, "axial_b_MHz": {"HSE06": 0.68, "DD-PBE0": 0.69, "r²SCAN": 0.8, "PBEsol": 0.67, "PBEsol on the mesh": 0.68}, "principal_values_in_HSE06_MHz": [16.9, 14.9, 14.8], "axis_of_b_in_HSE06": "0.83 0.51 0.24", "quadrupole_coupling_eQVzz/h_MHz": {"HSE06": 1.68, "DD-PBE0": 1.68, "r²SCAN": 1.64, "PBEsol": 1.67, "PBEsol on the mesh": 1.63}, "η_in_HSE06": 0.67, "notes_on_the_results": {"caution": ["Between the one k-point and the mesh, PBEsol differs by over a third in this shell's largest hyperfine coupling, so every method is rough there."]}}, {"nucleus": "²⁷Al", "count": 1, "caution": "Some of these results are doubtful; see the notes after them.", "place_Å": "0.75 0.47 2.58", "from_the_nearest_atom_with_the_most_spin_Å": 3.26, "neighbours": "4 N at 1.87 to 1.95 Å", "spin_on_each_atom": {"HSE06": 0.01, "DD-PBE0": 0.01, "r²SCAN": 0.009, "PBEsol": 0.012, "PBEsol on the mesh": 0.012}, "spin_in_its_sphere_in_HSE06": {"s": 0.001, "p": 0.003, "d": 0.001}, "isotropic_a_MHz": {"HSE06": 13.5, "DD-PBE0": 13.7, "r²SCAN": 13.9, "PBEsol": 21.5, "PBEsol on the mesh": 12.4}, "axial_b_MHz": {"HSE06": 1.25, "DD-PBE0": 1.25, "r²SCAN": 1.17, "PBEsol": 1.23, "PBEsol on the mesh": 1.44}, "principal_values_in_HSE06_MHz": [16.0, 12.7, 11.9], "axis_of_b_in_HSE06": "-0.59 0.77 0.25", "quadrupole_coupling_eQVzz/h_MHz": {"HSE06": 4.19, "DD-PBE0": 4.2, "r²SCAN": 4.01, "PBEsol": 4.02, "PBEsol on the mesh": 3.92}, "η_in_HSE06": 0.65, "notes_on_the_results": {"caution": ["Between the one k-point and the mesh, PBEsol differs by over a third in this shell's largest hyperfine coupling, so every method is rough there."]}}, {"nucleus": "¹⁴N", "count": 1, "place_Å": "0.91 0.20 -0.48", "from_the_nearest_atom_with_the_most_spin_Å": 2.13, "neighbours": "1 Si at 1.73 Å, 2 Al at 1.92 to 1.94 Å and 1 Hf at 2.13 Å", "spin_on_each_atom": {"HSE06": 0.06, "DD-PBE0": 0.06, "r²SCAN": 0.062, "PBEsol": 0.057, "PBEsol on the mesh": 0.058}, "spin_in_its_sphere_in_HSE06": {"s": 0.003, "p": 0.007}, "isotropic_a_MHz": {"HSE06": 10.2, "DD-PBE0": 10.3, "r²SCAN": 15.7, "PBEsol": 13.9, "PBEsol on the mesh": 10.0}, "core's_part_of_a_in_HSE06_MHz": -0.42, "axial_b_MHz": {"HSE06": 1.37, "DD-PBE0": 1.37, "r²SCAN": 1.35, "PBEsol": 1.25, "PBEsol on the mesh": 1.26}, "principal_values_in_HSE06_MHz": [12.9, 8.92, 8.71], "axis_of_b_in_HSE06": "-0.04 -0.59 0.80", "quadrupole_coupling_eQVzz/h_MHz": {"HSE06": -1.11, "DD-PBE0": -1.11, "r²SCAN": -1.08, "PBEsol": -1.03, "PBEsol on the mesh": -1.05}, "η_in_HSE06": 0.57}, {"nucleus": "²⁷Al", "count": 1, "place_Å": "0.78 0.44 -2.40", "from_the_nearest_atom_with_the_most_spin_Å": 2.94, "neighbours": "4 N at 1.86 to 1.94 Å", "spin_on_each_atom": {"HSE06": 0.057, "DD-PBE0": 0.058, "r²SCAN": 0.06, "PBEsol": 0.057, "PBEsol on the mesh": 0.059}, "spin_in_its_sphere_in_HSE06": {"p": 0.004, "d": 0.008}, "isotropic_a_MHz": {"HSE06": -4.55, "DD-PBE0": -4.25, "r²SCAN": -4.71, "PBEsol": -0.14, "PBEsol on the mesh": 0.79}, "axial_b_MHz": {"HSE06": 2.77, "DD-PBE0": 2.8, "r²SCAN": 3.05, "PBEsol": 3.0, "PBEsol on the mesh": 3.13}, "principal_values_in_HSE06_MHz": [-7.47, -7.16, 0.99], "axis_of_b_in_HSE06": "-0.23 0.88 0.41", "quadrupole_coupling_eQVzz/h_MHz": {"HSE06": 6.04, "DD-PBE0": 6.05, "r²SCAN": 5.9, "PBEsol": 5.98, "PBEsol on the mesh": 5.92}, "η_in_HSE06": 0.57}], "agreement_between_methods": {"about": "Each is against HSE06. The overlap is 1 − Σ|s − s′|/Σ(|s| + |s′|) over all atoms, and is 1 where their spins are the same. The counts and the mean are over the shells above that have a principal value of 5 MHz or more in HSE06, and the mean is of the changes' sizes, in the principal value whose axis lies nearest to that of HSE06's largest. DD-PBE0 has nearly HSE06's share of exact exchange in this host, so their agreement is little test.", "DD-PBE0": {"overlap_of_the_atoms'_spins": 1.0, "shells_with_the_same_sign_of_a": "8 of 8", "same_strongest_shell": true, "mean_change_in_the_largest_principal_value_percent": 3}, "r²SCAN": {"overlap_of_the_atoms'_spins": 0.96, "shells_with_the_same_sign_of_a": "8 of 8", "same_strongest_shell": true, "mean_change_in_the_largest_principal_value_percent": 24}, "PBEsol": {"overlap_of_the_atoms'_spins": 0.9, "shells_with_the_same_sign_of_a": "8 of 8", "same_strongest_shell": true, "mean_change_in_the_largest_principal_value_percent": 49}}, "host_crystal": {"space_group": "P6_3mc", "primitive_cell_Å": ["3.1071 0.0000 0.0000", "-1.5536 2.6908 0.0000", "0.0000 0.0000 4.9789"], "supercell_matrix": [[-4, 0, 0], [1, -2, 2], [2, 5, 0]], "nearest_image_Å": 12.4}, "run_times": ["a rough start in PBEsol or PBEsol+U, an HSE06 relaxation, and the couplings in HSE06 and then in the three other methods, and in PBEsol on a mesh, in VASP (160 atoms): 3,381 s on 16 vCPUs (AMD EPYC)."]}